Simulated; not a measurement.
{"formula": "Ca3Zn3Si", "space_group": "C2/m", "property": "Bader charges", "method": {"name": "r²SCAN, with Bader's analysis of the density", "program": "our DFT code", "known_error": "In our tests on over 100 crystals, our DFT code's and VASP's mean charges of an element differed by 0.01 e in the median, and by about 0.3 e at most, in perchlorates, where our DFT code's match a calculation with all the electrons."}, "notes": ["Sites are numbered by element in the order of the structure's list, and are given only where an element's atoms differ by 0.05 e or more.", "A Bader charge is not an oxidation state: in a salt it's usually smaller, and in an alloy it also counts how the atoms share the space.", "Our own script averages the atoms' charges, and gives any maximum of the density on a bond between two like atoms of a non-metal or metalloid to those atoms.", "Electrons between the atoms, as in an electride, count as an atom's unless the density has a maximum there."], "structure": {"cell": {"a": 10.655, "b": 4.272, "c": 15.043, "beta": 108.4}, "sites": [["Ca", "4i", 0.043, 0, 0.392], ["Ca", "4i", 0.1033, 0, 0.9184], ["Ca", "4i", 0.2609, 0, 0.2376], ["Zn", "4i", 0.3598, 0, 0.4628], ["Zn", "4i", 0.401, 0, 0.9228], ["Zn", "4i", 0.4409, 0, 0.7633], ["Si", "4i", 0.2518, 0, 0.6107]], "relaxed_in": "r²SCAN", "starting_structure": "a calculated one from the Alexandria database"}, "values": {"mean_charges_e": {"Ca": 1.32, "Zn": -0.92, "Si": -1.22}, "charges_of_unlike_sites_e": {"Zn1": -0.33, "Zn2": -1.28, "Zn3": -1.14}, "mean_basin_volumes_Å3": {"Ca": 15.7, "Zn": 29.1, "Si": 27.9}}, "ground_state": {"method": "r²SCAN", "program": "our DFT code", "energy_above_hull_meV_per_atom": 67, "magnetic_order": "none"}, "run_times": {"this_property": ["Our DFT code, r²SCAN single point with Bader charges (14 atoms, 288 k-points): 18 s on 16 vCPUs (AMD EPYC)."]}}